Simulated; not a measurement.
{"formula": "ErBi2O4Cl", "space_group": "P4/mmm", "property": "electric field gradients and quadrupole couplings", "method": {"name": "r²SCAN", "program": "our DFT code", "known_error": "In our tests on 74 crystals, 83 quadrupole couplings of various elements lay typically 10% from the measured ones, and within 25% four times in five, though small ones can be far off."}, "notes": ["The gradients are for atoms at rest. Vzz is the tensor's principal value of largest size. A coupling is the size of eQVzz/h, for the isotope's tabulated quadrupole moment Q (Stone, IAEA, INDC(NDS)-0833, 2021, and for Bi arXiv:2503.19488). The gradients are calculated with harder PAW data than usual, which can change the gradients at elements other than Bi by about a tenth.", "Spin–orbit coupling is left out, which can move the gradients at and beside Bi. In our tests it moved some heavy elements' by next to nothing, and Bi's in Bi₂Se₃ by over half.", "Any hyperfine field from the 4f moments of Er is left out.", "The remaining notes are on the crystal's structure and ground state.", "Er is calculated as trivalent, with its 4f electrons held in the core, so their moment and levels are left out. Its PAW file is pslibrary's, regenerated with an added f projector that was set by agreement with VASP.", "The gap in r²SCAN is typically 20 to 30% too narrow, by our tests.", "With spin–orbit coupling a gap in r²SCAN is usually too narrow, so it needn't be nearer the real one than the gap without.", "The ground state's values with spin–orbit coupling are our DFT code's without it, plus the changes that VASP finds in r²SCAN, since our DFT code can't add it with our PAW files that hold 4f electrons in the core."], "caution": "Some of these results are doubtful; see the notes after them.", "structure": {"cell": {"a": 3.84, "c": 8.956}, "sites": [["Er", "1a", 0, 0, 0], ["Bi", "2h", 0.5, 0.5, 0.2761], ["O", "4i", 0, 0.5, 0.1513], ["Cl", "1b", 0, 0, 0.5]], "relaxed_in": "r²SCAN", "starting_structure": "a measured one from the Crystallography Open Database"}, "values": {"sites": {"Er": {"Vzz_1e21_V_per_m2": null}, "Bi": {"Vzz_1e21_V_per_m2": -26.7, "asymmetry": 0.0, "Vzz_axis": "along c", "isotope": "209Bi", "quadrupole_coupling_size_MHz": 272, "highest_NQR_line_MHz": 45.4}, "O": {"Vzz_1e21_V_per_m2": 6.26, "asymmetry": 0.97, "isotope": "17O", "quadrupole_coupling_size_MHz": 3.87, "highest_NQR_line_MHz": 1.03}, "Cl": {"Vzz_1e21_V_per_m2": 0.86, "asymmetry": 0.0, "isotope": "35Cl", "quadrupole_coupling_size_MHz": 1.7, "highest_NQR_line_MHz": 0.851}}}, "ground_state": {"method": "r²SCAN", "program": "our DFT code", "energy_above_hull_meV_per_atom": 0, "magnetic_order_without_4f_moments": "none"}, "notes_on_the_results": {"notes": ["In 10²¹ V/m², Vzz comes out as −3.54 (asymmetry 0.00) at Er. That isn't given as a value, since the 4f electrons are frozen as a round shell, which leaves out their own gradient.", "By Löwdin's projections, Bi's p orbital along the axis of Vzz holds 0.67 electrons, and the two across it 0.53 each on average. These counts move charge from anions to cations, so they compare only between sites with like neighbours, and to about 0.03 electron. In our tests an imbalance of under 0.2 electron followed the gradient poorly.", "Where the asymmetry is near 1, Vzz's sign and axis say little.", "The remaining notes are on the crystal's structure and ground state.", "The ground state's band edges weren't searched for again with spin–orbit coupling, so its gap with that may be too wide."]}, "run_times": {"this_property": ["Our DFT code, r²SCAN single point with electric field gradients (8 atoms, 294 k-points, 800 eV cutoff): 13 s on 4 vCPUs (AMD EPYC).", "Our DFT code, r²SCAN single point (8 atoms, 294 k-points): 11 s on 4 vCPUs (AMD EPYC).", "Together these used 96 vCPU-seconds."]}}